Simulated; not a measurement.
{"formula": "Nb2MnAl3", "space_group": "P6_3/mmc", "property": "electric field gradients and quadrupole couplings", "method": {"name": "r²SCAN", "program": "dft", "known_error": "In our tests on 74 crystals, none a known magnet or with a U, 83 quadrupole couplings lay typically 10% from the measured ones, but small ones can be far off, and in four salts with nearly degenerate d orbitals Fe's Mössbauer splittings were mostly 1.6 to 3 times too large."}, "notes": ["The gradients are for atoms at rest. Vzz is the tensor's principal value of largest size. A coupling is the size of eQVzz/h, for the isotope's tabulated quadrupole moment Q (Stone, IAEA, INDC(NDS)-0833, 2021).", "The remaining notes are on the crystal's structure and ground state.", "r²SCAN can give a metal moments that are too large, or that the real one lacks, and can choose the wrong order."], "caution": "Some of these results are doubtful; see the notes after them.", "structure": {"cell": {"a": 5.128, "c": 8.188}, "sites": [["Nb", "4f", "1/3", "2/3", 0.0622], ["Mn", "2a", 0, 0, 0], ["Al", "6h", 0.8311, 0.6622, 0.25]], "relaxed_in": "r²SCAN", "starting_structure": "a calculated one from the Alexandria database"}, "values": {"sites": {"Nb": {"Vzz_1e21_V_per_m2": 1.35, "asymmetry": 0.84, "isotope": "93Nb", "quadrupole_coupling_size_MHz": 10.4, "highest_NQR_line_MHz": 1.63}, "Mn": {"Vzz_1e21_V_per_m2": 1.71, "asymmetry": 0.18, "isotope": "55Mn", "quadrupole_coupling_size_MHz": 13.6, "highest_NQR_line_MHz": 4.06}, "Al": {"Vzz_1e21_V_per_m2": -1.27, "asymmetry": 0.34, "Vzz_axis": "along c", "isotope": "27Al", "quadrupole_coupling_size_MHz": 4.51, "highest_NQR_line_MHz": 1.32}}}, "ground_state": {"method": "r²SCAN", "program": "dft", "energy_above_hull_meV_per_atom": 0, "magnetic_order": "antiferromagnetic"}, "notes_on_the_results": {"notes": ["By Löwdin's projections, Al's p orbital along the axis of Vzz holds 0.94 electrons, and the two across it 0.77 each on average. These counts move charge from anions to cations, so they compare only between sites with like neighbours, and to about 0.03 electron. In our tests an imbalance of under 0.2 electron followed the gradient poorly.", "At Nb and Mn, a coarser mesh of k-points may change the gradient by up to a quarter, or by 0.04 × 10²¹ V/m² where it is small.", "The gradients are those of the magnetic state, whose order, uneven filling of the orbitals or slight distortion can give a site a gradient or an asymmetry that the structure's symmetry forbids. Where it makes a site's atoms differ, the largest is given. Vzz runs from −1.27 to −1.23 at Al. An NQR line leaves out the hyperfine field of that order, which would split it.", "Where the asymmetry is near 1, Vzz's sign and axis say little.", "The remaining notes are on the crystal's structure and ground state.", "A non-collinear magnetic order, of which none was calculated, is likely to be lower.", "In its magnetic order, a distortion strains the crystal by up to 0.3%, which is averaged out in the structure that is given."]}, "run_times": {"this_property": ["r²SCAN single point with electric field gradients, 2 runs (24 atoms, spin-polarised): 39 s (224 k-points) and 64 s (540 k-points) on 16 vCPUs (AMD EPYC).", "r²SCAN single point (24 atoms, 224 k-points, spin-polarised): 39 s on 16 vCPUs (AMD EPYC).", "Together these used 38 vCPU-minutes."]}}